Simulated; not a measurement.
{"formula": "Hf2Zr3Fe2", "space_group": "C2/m", "property": "orbital make-up of the electronic states", "method": {"name": "r²SCAN, with Löwdin's projections of the states", "program": "our DFT code", "known_error": "In our tests on 61 crystals, our DFT code and VASP agreed within 0.05 eV on a centre and 1 point on a share nine times in ten, but another choice of orbitals often changes a share by 10 to 60% of itself, and typically moves a centre by 0.1 eV, or by 0.3 for an early metal's d and 0.7 for a metal's p."}, "notes": ["Our DFT code projects the states on free atoms' orbitals, made orthogonal by Löwdin's method, and our own script averages over energy, so counts and shares are approximate.", "A shell's centre is the mean energy of the middle 80% of its filled states, over all its element's atoms, and its marks are the means around their 10% and 90% points. Its count includes its share of the bonds, so a formally empty shell has one too.", "Energies are from the Fermi level, and states are counted down to −12 eV, or −17 for Hf 5d and Zr 4d. A shell may have gaps between its marks, so its centre is a mean and needn't be a level. Weight in a distant band can pull a mark far out, and the centre too.", "Densities of states are of both spins, and are converged to about 5%, except beside narrow peaks and in dips. Those at the Fermi level are averaged over about 0.1 eV, so beside a steep edge they take in its tail.", "The rest of the states lies in shells that aren't named, such as most elements' outer s, or in no orbital, as between the atoms. Most metals' empty p shells aren't projected on, so their neighbours' counts and shares take in part of that weight.", "These states are calculated without spin–orbit coupling, which would split Hf 5d.", "The remaining notes are on the crystal's structure and ground state.", "r²SCAN puts the magnetic metals Cr, Fe and Co too low in energy beside many of their compounds, so one that has been made can seem unstable, most of all where that element is among its competing phases.", "r²SCAN can give a metal moments that are too large, or that the real one lacks, and can choose the wrong order."], "structure": {"cell": {"a": 10.977, "b": 3.282, "c": 8.351, "beta": 115.7}, "sites": [["Hf", "4i", 0.3354, 0, 0.1759], ["Zr", "2a", 0, 0, 0], ["Zr", "4i", 0.1124, 0, 0.4333], ["Fe", "4i", 0.3213, 0, 0.7589]], "relaxed_in": "r²SCAN", "starting_structure": "a calculated one from the Alexandria database"}, "values": {"filled_shells": {"Hf 5d": {"electrons_per_atom": 3.0, "centre_eV": -1.67, "lower_mark_eV": -3.3, "upper_mark_eV": -0.3}, "Zr 4d": {"electrons_per_atom": 3.1, "centre_eV": -1.83, "lower_mark_eV": -3.4, "upper_mark_eV": -0.4}, "Fe 3d": {"electrons_per_atom": 6.9, "centre_eV": -1.89, "lower_mark_eV": -3.0, "upper_mark_eV": -0.8}}, "states_at_the_fermi_level_per_eV_per_atom": 1.01, "mean_states_per_eV_per_atom_in_ranges_from_the_fermi_level": {"−1.5 to 0 eV": 1.23, "−0.3 to 0 eV": 0.95, "0 to 0.3 eV": 0.97, "0 to 1.5 eV": 0.96}, "shares_at_the_fermi_level_percent": {"Hf 5d": 34, "Zr 4d": 33, "Fe 3d": 15, "the rest": 18}, "states_at_the_fermi_level_per_eV_per_atom_of_its_element": {"Hf 5d": 1.2, "Zr 4d": 0.78, "Fe 3d": 0.53}}, "ground_state": {"method": "r²SCAN", "program": "our DFT code", "energy_above_hull_meV_per_atom": 126, "magnetic_order": "antiferromagnetic"}, "notes_on_the_results": {"notes": ["Within 1.5 eV of the Fermi level the density of states, per eV and atom and averaged over about 0.1 eV, is highest (1.84) at −1.30 eV. Within 1.5 eV of the Fermi level it is lowest (0.68) at +0.45 eV."]}, "run_times": {"this_property": ["Our DFT code, r²SCAN single point with density of states (7 atoms, 12×12×12 k-mesh, 22×22×22 k-mesh for the density of states, spin-polarised): 11 min on 16 vCPUs (AMD EPYC)."]}}